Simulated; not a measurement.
{"title": "Selective deposition: Ti(NMe₂)₄ [tetrakis(dimethylamido)titanium] on a layer of the inhibitor AcOH [acetic acid] on amorphous Si₃N₄ with 4.3 NH₂ and 4.3 NH per nm²", "layer": {"each_molecule_binds_by": "AcOH + NH₂* → C₂H₃O₂* + NH₃", "molecules_in_the_full_cell": 5, "molecules_per_nm2": 4.3, "note": "The layer is taken as given here, whether or not it would form and last at a process's temperature."}, "notation": "A star marks what is bound to the surface, and an inhibitor's group is written as its formula in square brackets.", "series": [{"series": "Selective deposition: Ti(NMe₂)₄ [tetrakis(dimethylamido)titanium] on a layer of AcOH [acetic acid] on each surface", "what_changes": "the surface"}, {"series": "Selective deposition: each precursor on a layer of AcOH [acetic acid] on amorphous Si₃N₄ with 4.3 NH₂ and 4.3 NH per nm²", "what_changes": "the precursor"}, {"series": "Selective deposition: Ti(NMe₂)₄ [tetrakis(dimethylamido)titanium] on a layer of each inhibitor on amorphous Si₃N₄ with 4.3 NH₂ and 4.3 NH per nm²", "what_changes": "the inhibitor"}], "method": {"slab": "The slab was cut from a glass that learned NEP potentials quenched from the melt, and that r²SCAN+rVV10 relaxed to zero stress. Its lower part is held, and the cut bonds there are capped with H. The learned PET-MAD-S 1.6 annealed both the glass and the slab's top, and r²SCAN+rVV10 then chose among several forms. Learned potentials proposed the layer's packing. For this record DFT relaxed all but the 39 held atoms of the slab's 125 (Si₃₁C₁₀H₃₃N₄₁O₁₀), in a periodic cell of 10.73 by 10.87 Å at 87° (1.16 nm²) that is 30 Å high. Those atoms and that height are the full layer's.", "dft": "Plane-wave PAW DFT, with a cutoff of 540 eV (around which the plane waves fade out), the Γ point alone, Gaussian smearing of 0.01 eV and a dipole correction. Each gas is one molecule in a box, at the same cutoff. Structures were converged on r²SCAN+rVV10's own forces, to 0.05 eV/Å, or at worst 0.1, unless a doubt says otherwise, by our optimiser, in which a learned potential only chooses the next point. Each energy is then a single point with a search for lower electronic states, magnetic ones included. The values in HSE06-D3(BJ), optB88-vdW, rev-vdW-DF2 and ωB97M-V are such single points on r²SCAN+rVV10's structures, and not those methods' own minima or saddles.", "search": "The structures were proposed by the potential PET-MAD (PET-MAD-S 1.6, learned from r²SCAN without spin), with D3(BJ) added. For binding, the whole precursor was dropped on the layer from up to 32 starts, and the lowest were briefly annealed with the layer. A reaction's own start counts as bound too, unless the potential's way in to it has a hump that would hinder it. A lower start behind such a hump is noted, or listed as a reaction if it binds by over 1.8 eV. Each search's energies count from the lowest, in DFT, of a few forms of the layer alone, among them any lower one that it had itself made. These reactions were searched, unless a note says otherwise: the sort that is fastest on the clean face and up to two others, at the roomiest places that the layer leaves, and the likeliest of a few sorts of attack on the inhibitor. For each, the precursor was lowered into the layer from up to 32 starts, held with its bonds half made, and annealed. The lowest structures were climbed to saddles, or scanned along those bonds. Where the top was low, the precursor was also drawn back out by stages, to look for a higher point on its way in. DFT then converged the best path's top and its products, but didn't follow the path between them. A saddle has a negative curvature in DFT along the reacting bonds, and may have soft unstable motions besides. Where none was reached, the top is a structure that springs held, without the springs' energy, which can lie above or below the true saddle. Where the way in has a top too, the values are for the one whose free energy at 500 K is estimated to be higher, and each rate takes whichever is higher by its own method and temperature. A second learned potential also annealed some of the best structures, and its structure is used where DFT found that clearly lower. A lower pose or path, or another reaction altogether, may exist.", "states": "All of these are r²SCAN+rVV10's, unless a key names another method. An atom's number is its place in the cell, and a bonded neighbour is any atom within about 1.3 times the sum of the covalent radii, which at a saddle can be a mere contact. Energies count from the surface before the step, with any arriving gas far away. A slab's gap and edges are those of the whole thin slab at its k-points, surface states and underside included, so they aren't the material's own. The dipole is the whole cell's, and is positive where its positive end is on top. The room above a site is the mean distance to the inhibitors' nearest heavy atom from points 1.5, 3 and 4.5 Å above it, each counted up to 6 Å. Positions are those of the precursor and the atoms that hold it, with the vacuum along +z.", "rates": "Rates are by transition-state theory, from each named method's energies on r²SCAN+rVV10's structures, with a value for each temperature. The spread is the range of the methods' logarithms. rev-vdW-DF2 and optB88-vdW are close kin, so their agreement shows little. Gases are ideal, with their translation, rigid rotation, symmetry number and spin. Calculated vibrations are r²SCAN+rVV10's harmonic ones, of the whole molecule and of the surface's light atoms that it engages. A small imaginary one counts as real, and any under 50 cm⁻¹ is raised to that. Estimated vibrations come from a rule of ours, which turns a gas's rigid motions into soft vibrations and is fitted to calculated ones, so their prefactors are only typical ones. On 919 calculated states, most of them outside that fit, it misses the free energy's thermal part by 12% on average (about 13-fold in a rate at 280 °C), and by far more with bulky ligands, so it's shifted to match a like calculated state where there is one. For a bulky precursor that is bonded or reacting on an insulator's layer, that shift instead comes from fits of ours to how tightly its structure is held, made on about 4,000 calculated states. With each face left out in turn, they miss those states' thermal part by 5% on average (about threefold in a rate at 250 °C). They're less sure in the most crowded states, and at a top that is no saddle. Every site is taken to cover 0.2 nm², to match the calculated one, to ignore its neighbours and to trap each molecule that strikes it while it's empty. Desorption follows from that by detailed balance. “At once” marks a constant over kT/h, about 10¹³ s⁻¹, where this theory fails and no spread is given. A reaction's rate is how fast an unreacted site is converted for good, if that were its only reaction. A product can fall back until its by-product leaves, or until a further step uses it up, which is assumed to take a second. Only the time that a site spends unreacted is counted, so a rate can exceed that step's. The rate includes the wait for a molecule, so it can't exceed the collisions, and methods that all reach that limit may still differ on the barrier. Tunnelling, other conformers and a weakly bound molecule's free gliding are left out, so the spread isn't the whole error. These are single steps on an ideal face, and not rates of growth."}, "known_errors": ["This method's transition states missed our check against measurements: r²SCAN+rVV10 put 18 of 19, mostly of small molecules on silicon and metals, lower against the gas than experiments do, and was off by 0.38 eV on average (76% of their mean size, or 3.7 decades in a rate at 250 °C), and rev-vdW-DF2 by 0.30 eV (59%). A second check judged r²SCAN+rVV10's mean errors by pass marks that we fixed beforehand. Its measurements are mostly of small molecules, and its desorptions mostly of weakly bound ones, near 200 K. The 55 free-energy barriers to desorption from metals were 22% off, mostly too high, which passes, but is no better than guessing one value for all (rev-vdW-DF2 was 30% off, mostly too low, and misses). Without Au and Ag r²SCAN+rVV10's error is 32%, which would miss. The 31 on bare oxides and graphite were 18% off, which passes (rev-vdW-DF2 was 29% off, and misses). The 20 prefactors of desorption were 1.5 decades off, mostly too high, which only just passes, but is no better than guessing one value for all. The 16 free-energy barriers to a first reaction on metals were 26% off, mostly too low, which misses (rev-vdW-DF2 was 26% off, mostly too low, and misses). The 14 free-energy barriers to a layer's decomposition on metals were 51% off, mostly too high, which misses, and is no better than guessing one value for all (rev-vdW-DF2 was 50% off, and misses). The worst was four times too high, in a perfect layer that left its fragments no free site, and 3 more layers gave no value. The 10 chances that a precursor reacts at a collision were 4.2 decades off, too high in 8, which misses, and is no better than guessing one value for all (rev-vdW-DF2 was 4.0 decades off, too high in 8, and misses). About half of those references are our estimates from the dose that saturates a face, whereas the calculation is for its best site. The 12 chances that H₂ or CH₄ reacts at a collision with a metal were 1.6 decades off, too high in 12, which passes (rev-vdW-DF2 was 1.0 decades off, too high in 10, and passes). The 43 full layers' densities were 27% off, which misses. On metals the outcome was right for 42 of 43 molecules that react on heating, and 18 of 27 that leave whole, which misses. Another 5 of its slowest cases hadn't ended. No rate was checked for a precursor of Mo, Ru or Hf, on a native oxide, or for any precursor on a layer.", "The layer is one packing in a small periodic cell, on an ideal slab, and a missing molecule repeats in every cell. A real layer has a range of gaps, and boundaries and dirt, and can spread aside to make room. A co-reactant can also change it, as by hydrolysing a silane's remaining ligands. So these numbers don't say whether a real film grows. No barrier in a layer has been checked against a measurement.", "Forty cases on layers were searched again, from another seed and with twice the effort. In r²SCAN+rVV10, 76 bound states moved by 0.06 eV on average (5% of the binding), and three were lower by 0.2 to 0.9 eV. 126 reactions' tops moved by 0.15 eV (13% of their mean distance from the gas's level): 12 were lower by 0.2 to 1.3 eV, and 14 higher by 0.2 to 1.0. So the fastest rate at 250 °C moved over a hundredfold on 17 of 75 faces. Both searches share their potentials and their rules for sites, and can miss the same path.", "Outside the rates, energies are electronic ones, extrapolated to no smearing, with no zero-point, thermal or entropy terms and no spin–orbit coupling. They hold for this slab and coverage, and the slab's size wasn't varied for this case.", "These are calculated steps on ideal slabs, and no forecast of whether or where a film grows, even where the methods agree. A rule that we built on such steps called 22 of 50 published cases of selective deposition rightly (44%), where always saying “no selectivity” gets 25.", "The Si₃N₄ slab isn't in its lowest form. The values here count from the slab as it was prepared, unless they say otherwise."], "doubts": ["This is one patch of 1.2 nm² of one glass, whose sites differ from each other and from other patches'. Its top has tetrahedra that share an edge, which may be unusually reactive."], "on_the_full_layer": {"the_layer_alone": {"room_above_the_roomiest_site_Å": 3.1, "gap_eV": {"r²SCAN+rVV10": 3.98, "HSE06-D3(BJ)": 4.91}, "band_edges_from_the_vacuum_eV": {"r²SCAN+rVV10": {"highest_filled": -5.24, "lowest_empty": -1.26}, "HSE06-D3(BJ)": {"highest_filled": -5.87, "lowest_empty": -0.96}}, "dipole_e_Å": 0.0}, "binding": {"value": {"quantity": "adsorption energy of the whole precursor, which is negative where it binds", "eV": {"r²SCAN+rVV10": -0.87, "HSE06-D3(BJ)": -0.84, "optB88-vdW": -1.12, "rev-vdW-DF2": -0.73, "ωB97M-V": -0.99}, "agreement": "The slab's 5 methods with dispersion agree on the sign, and span 0.39 eV, or 45% of r²SCAN+rVV10's value."}, "held_by": "no bond or hydrogen bond, going by distances", "shortest_distances_Å": {"its N to an inhibitor's H": 2.49}, "height_of_its_Ti_above_the_undisturbed_layer's_highest_heavy_atom_Å": 2.0, "bader_charge_of_the_bound_molecule_e": 0.04}, "reactions": [{"sort": "exchange of its NMe₂ with the face's N–H", "equation": "N–H* + Ti(NMe₂)₄ → N–Ti(NMe₂)₃* + HNMe₂"}, {"sort": "an attack at the O that anchors the inhibitor, with a ligand going to the face's Si", "equation": "[C₂H₃O₂]* + Ti(NMe₂)₄ → NMe₂* + [C₂H₃O₂]Ti(NMe₂)₃"}], "rates": {"celsius": [150, 250, 350], "gas_pressure_Pa": 10, "log10_collisions_with_a_site_per_second": [4.2, 4.2, 4.1], "the_whole_molecule": {"vibrations": "estimated", "entropy_of_adsorption_J_per_mol_K_at_250_C_and_1_bar": -208, "desorption": {"log10_prefactor_per_second_at_250_C": 18.8, "arrhenius_activation_energy_eV_at_250_C": {"r²SCAN+rVV10": 0.76, "rev-vdW-DF2": 0.61, "optB88-vdW": 1.0, "HSE06-D3(BJ)": 0.72, "ωB97M-V": 0.88}, "log10_rate_constant_per_second": {"r²SCAN+rVV10": [9.8, 11.5, 12.7], "rev-vdW-DF2": [11.5, 12.9, "at once"], "optB88-vdW": [6.9, 9.2, 10.7], "HSE06-D3(BJ)": [10.2, 11.9, 13.0], "ωB97M-V": [8.4, 10.4, 11.7], "spread": [4.6, 3.7, null]}}, "log10_share_of_sites_taken_if_it_did_not_react": {"r²SCAN+rVV10": [-5.5, -7.3, -8.5], "rev-vdW-DF2": [-7.3, -8.7, -9.7], "optB88-vdW": [-2.6, -5.0, -6.6], "HSE06-D3(BJ)": [-6.0, -7.7, -8.8], "ωB97M-V": [-4.1, -6.2, -7.6], "spread": [4.7, 3.7, 3.1]}}, "reactions": [{"equation": "N–H* + Ti(NMe₂)₄ → N–Ti(NMe₂)₃* + HNMe₂"}, {"equation": "[C₂H₃O₂]* + Ti(NMe₂)₄ → NMe₂* + [C₂H₃O₂]Ti(NMe₂)₃, where the inhibitor's group is in square brackets", "vibrations": "estimated", "over_its_transition_state_from_the_bound_molecule": {"log10_prefactor_per_second_at_250_C": 6.9, "log10_rate_constant_per_second": {"r²SCAN+rVV10": [-27.9, -21.2, -16.7], "rev-vdW-DF2": [-29.8, -22.8, -18.0], "optB88-vdW": [-29.5, -22.6, -17.8], "HSE06-D3(BJ)": [-29.7, -22.7, -17.9], "ωB97M-V": [-26.7, -20.3, -15.9], "spread": [3.1, 2.5, 2.1]}}, "log10_rate_per_site_per_second_if_it_were_the_only_reaction": {"r²SCAN+rVV10": [-33.4, -28.6, -25.2], "rev-vdW-DF2": [-37.1, -31.5, -27.7], "optB88-vdW": [-32.2, -27.6, -24.4], "HSE06-D3(BJ)": [-35.6, -30.4, -26.8], "ωB97M-V": [-30.9, -26.5, -23.5], "spread": [6.2, 5.0, 4.2]}}]}}, "on_the_layer_with_one_molecule_missing": {"the_layer_alone": {"room_above_the_roomiest_site_Å": 3.6, "gap_eV": {"r²SCAN+rVV10": 4.02, "HSE06-D3(BJ)": 4.93}, "band_edges_from_the_vacuum_eV": {"r²SCAN+rVV10": {"highest_filled": -5.16, "lowest_empty": -1.15}, "HSE06-D3(BJ)": {"highest_filled": -5.79, "lowest_empty": -0.87}}, "dipole_e_Å": 0.08}, "binding": {"value": {"quantity": "adsorption energy of the whole precursor, which is negative where it binds", "eV": {"r²SCAN+rVV10": -0.88, "HSE06-D3(BJ)": -0.88, "optB88-vdW": -1.08, "rev-vdW-DF2": -0.7, "ωB97M-V": -1.01}, "agreement": "The slab's 5 methods with dispersion agree on the sign, and span 0.38 eV, or 43% of r²SCAN+rVV10's value."}, "held_by": "no bond or hydrogen bond, going by distances", "shortest_distances_Å": {"its H to an inhibitor's H": 2.21}, "height_of_its_Ti_above_the_undisturbed_layer's_highest_heavy_atom_Å": 1.6, "bader_charge_of_the_bound_molecule_e": 0.02}, "reactions": [{"sort": "exchange of its NMe₂ with the face's N–H", "equation": "N–H* + Ti(NMe₂)₄ → N–Ti(NMe₂)₃* + HNMe₂"}, {"sort": "an attack at the O that anchors the inhibitor, with a ligand going to the face's Si", "equation": "[C₂H₃O₂]* + Ti(NMe₂)₄ → NMe₂* + [C₂H₃O₂]Ti(NMe₂)₃", "outcome": "DFT converged a saddle, which in the learned potential leads from the whole precursor to the products. On the way in between the inhibitors, the potential found no hump that lay above both its own top of the reaction and a level 1.1 eV under the gas.", "values": [{"quantity": "energy of the saddle, from the layer and the gas apart", "eV": {"r²SCAN+rVV10": 1.94, "HSE06-D3(BJ)": 2.24, "optB88-vdW": 1.74, "rev-vdW-DF2": 2.19, "ωB97M-V": 1.75}, "agreement": "The slab's 5 methods with dispersion agree on the sign, and span 0.50 eV, or 26% of r²SCAN+rVV10's value."}, {"quantity": "barrier, from the bound precursor to the saddle", "eV": {"r²SCAN+rVV10": 2.82, "HSE06-D3(BJ)": 3.12, "optB88-vdW": 2.82, "rev-vdW-DF2": 2.89, "ωB97M-V": 2.76}, "agreement": "The slab's 5 methods with dispersion span 0.36 eV, or 13% of r²SCAN+rVV10's value."}, {"quantity": "reaction energy with all the products on the surface, from the layer and the gas apart", "eV": {"r²SCAN+rVV10": -1.17, "HSE06-D3(BJ)": -1.2, "optB88-vdW": -1.37, "rev-vdW-DF2": -1.1, "ωB97M-V": -1.25}, "agreement": "The slab's 5 methods with dispersion agree on the sign, and span 0.27 eV, or 23% of r²SCAN+rVV10's value."}, {"quantity": "reaction energy with its last product in the gas, from the layer and the gas apart", "eV": {"r²SCAN+rVV10": -0.75, "HSE06-D3(BJ)": -0.67, "optB88-vdW": -0.71, "rev-vdW-DF2": -0.72, "ωB97M-V": -0.7}, "agreement": "The slab's 5 methods with dispersion agree on the sign, and span 0.08 eV, or 11% of r²SCAN+rVV10's value."}], "states": [{"state": "the reaction's top", "energy_eV": 1.94, "lengths_Å": {"Ti122–O110": 2.48, "N124–Si71": 2.66, "Ti122–N124": 2.1, "O110–Si71": 1.75}, "height_of_its_Ti_above_the_undisturbed_layer's_highest_heavy_atom_Å": -0.1, "bonded_neighbours_Å": {"Si71": "O110 1.75, N70 1.78, N66 1.80, N58 1.85", "O110": "C109 1.37, Si71 1.75, Ti122 2.48", "Ti122": "N142 1.93, N151 1.95, N133 1.97, N124 2.10, O110 2.48", "N124": "C123 1.45, C125 1.48, Ti122 2.10"}, "bader_charges_e": {"Si71": 3.11, "O110": -1.42, "Ti122": 2.1, "N124": -1.18}, "gap_eV": {"r²SCAN+rVV10": 2.61, "HSE06-D3(BJ)": 3.68}, "dipole_e_Å": 0.09}, {"state": "the products on the surface", "energy_eV": -1.17, "lengths_Å": {"Ti122–O110": 1.93, "N124–Si71": 1.72, "Ti122–N124": 5.02, "O110–Si71": 5.92}, "height_of_its_Ti_above_the_undisturbed_layer's_highest_heavy_atom_Å": 2.7, "bonded_neighbours_Å": {"Si71": "N124 1.72, N66 1.75, N70 1.80, N58 1.80", "O110": "C109 1.31, Ti122 1.93", "Ti122": "N151 1.88, N133 1.89, N142 1.89, O110 1.93", "N124": "C125 1.46, C123 1.46, Si71 1.72"}, "bader_charges_e": {"Si71": 3.17, "O110": -1.27, "Ti122": 2.09, "N124": -1.52}, "gap_eV": {"r²SCAN+rVV10": 3.07, "HSE06-D3(BJ)": 4.16}, "dipole_e_Å": 0.45}, {"state": "the surface without what leaves", "energy_eV": -0.75, "lengths_Å": {"N124–Si71": 1.72}, "bonded_neighbours_Å": {"Si71": "N124 1.72, N66 1.75, N70 1.80, N58 1.80", "N124": "C125 1.46, C123 1.46, Si71 1.72"}, "bader_charges_e": {"Si71": 3.17, "N124": -1.52}, "gap_eV": {"r²SCAN+rVV10": 3.94, "HSE06-D3(BJ)": 4.84}, "dipole_e_Å": 0.22}]}], "rates": {"celsius": [150, 250, 350], "gas_pressure_Pa": 10, "log10_collisions_with_a_site_per_second": [4.2, 4.2, 4.1], "the_whole_molecule": {"vibrations": "estimated", "entropy_of_adsorption_J_per_mol_K_at_250_C_and_1_bar": -208, "desorption": {"log10_prefactor_per_second_at_250_C": 18.8, "arrhenius_activation_energy_eV_at_250_C": {"r²SCAN+rVV10": 0.77, "optB88-vdW": 0.97, "HSE06-D3(BJ)": 0.77, "ωB97M-V": 0.89}, "log10_rate_constant_per_second": {"r²SCAN+rVV10": [9.7, 11.4, 12.6], "rev-vdW-DF2": [11.8, "at once", "at once"], "optB88-vdW": [7.3, 9.5, 11.0], "HSE06-D3(BJ)": [9.7, 11.5, 12.6], "ωB97M-V": [8.2, 10.3, 11.6], "spread": [4.5, null, null]}}, "log10_share_of_sites_taken_if_it_did_not_react": {"r²SCAN+rVV10": [-5.4, -7.3, -8.5], "rev-vdW-DF2": [-7.6, -9.0, -9.9], "optB88-vdW": [-3.1, -5.3, -6.8], "HSE06-D3(BJ)": [-5.5, -7.3, -8.5], "ωB97M-V": [-4.0, -6.1, -7.5], "spread": [4.5, 3.7, 3.1]}}, "reactions": [{"equation": "N–H* + Ti(NMe₂)₄ → N–Ti(NMe₂)₃* + HNMe₂"}, {"equation": "[C₂H₃O₂]* + Ti(NMe₂)₄ → NMe₂* + [C₂H₃O₂]Ti(NMe₂)₃, where the inhibitor's group is in square brackets", "vibrations": "estimated", "over_its_transition_state_from_the_bound_molecule": {"log10_prefactor_per_second_at_250_C": 7.9, "log10_rate_constant_per_second": {"r²SCAN+rVV10": [-26.0, -19.5, -15.1], "rev-vdW-DF2": [-26.7, -20.1, -15.6], "optB88-vdW": [-26.0, -19.5, -15.1], "HSE06-D3(BJ)": [-29.5, -22.4, -17.5], "ωB97M-V": [-25.2, -18.9, -14.6], "spread": [4.3, 3.5, 2.9]}}, "log10_rate_per_site_per_second_if_it_were_the_only_reaction": {"r²SCAN+rVV10": [-31.4, -26.8, -23.6], "rev-vdW-DF2": [-34.3, -29.1, -25.6], "optB88-vdW": [-29.0, -24.8, -22.0], "HSE06-D3(BJ)": [-35.0, -29.7, -26.0], "ωB97M-V": [-29.1, -24.9, -22.0], "spread": [6.0, 4.9, 4.0]}}]}}, "run_times": ["annealing of the layer with the learned potential PET-MAD and D3(BJ), 2 runs (121 to 125 atoms): 413 to 1,062 s each on 16 vCPUs (AMD EPYC).", "search for the precursor's poses on the layer with the learned potential PET-MAD and D3(BJ), 2 runs (158 to 162 atoms): 796 to 1,063 s each on 16 vCPUs (AMD EPYC).", "search for the precursor's reaction in the layer with the learned potential PET-MAD and D3(BJ), 4 runs (158 to 162 atoms): 1,940 to 5,582 s each on 16 vCPUs (AMD EPYC, Intel Xeon).", "r²SCAN+rVV10 relaxation of a molecule in the DFT code, with the learned potential PET-MAD choosing the steps, 3 runs (35 to 37 atoms): 45 to 99 s each on 16 vCPUs (AMD EPYC, Intel Xeon).", "r²SCAN+rVV10 single point of a molecule in the DFT code, with a search for lower electronic states, 3 runs (35 to 37 atoms): 45 to 70 s each on 16 vCPUs (AMD EPYC).", "r²SCAN+rVV10 relaxation, with the learned potential PET-MAD choosing the steps, 22 runs (121 to 162 atoms): 20 to 252 s each on 16 vCPUs (AMD EPYC, Intel Xeon).", "anneals by molecular dynamics, and relaxations with a learned potential, and not DFT, 6 runs (158 to 162 atoms): 123 to 157 s each on one shared H100.", "r²SCAN+rVV10 single point, with a search for lower electronic states, 17 runs (121 to 162 atoms): 46 to 388 s each on 16 vCPUs (AMD EPYC, Intel Xeon).", "r²SCAN+rVV10 search for a saddle in the DFT code, with the learned potential PET-MAD choosing the steps, 5 runs (158 to 162 atoms): 128 to 495 s each on 16 vCPUs (Intel Xeon).", "r²SCAN+rVV10 relaxation of a molecule in the DFT code, with the learned potential PET-MAD choosing the steps (10 atoms): 20 s on 8 vCPUs (AMD EPYC).", "r²SCAN+rVV10 single point of a molecule in the DFT code, with a search for lower electronic states (10 atoms): 21 s on 8 vCPUs (AMD EPYC).", "rev-vdW-DF2 single point, with a search for lower electronic states, 3 runs (121 to 127 atoms): 36 to 50 s each on 16 vCPUs (AMD EPYC).", "optB88-vdW single point, with a search for lower electronic states, 3 runs (121 to 127 atoms): 48 to 54 s each on 16 vCPUs (AMD EPYC, Intel Xeon).", "HSE06-D3(BJ) single point, with a search for lower electronic states (125 atoms): 14 s on one H200.", "ωB97M-V single point, with a search for lower electronic states (125 atoms): 32 s on one H100.", "rev-vdW-DF2 single point of a molecule in the DFT code, with a search for lower electronic states, 3 runs (35 to 37 atoms): 22 to 75 s each on 16 vCPUs (AMD EPYC, Intel Xeon).", "optB88-vdW single point of a molecule in the DFT code, with a search for lower electronic states, 3 runs (35 to 37 atoms): 33 to 73 s each on 16 vCPUs (AMD EPYC, Intel Xeon).", "HSE06-D3(BJ) single point of a molecule in the DFT code, with a search for lower electronic states (37 atoms): 10 s on one H200.", "ωB97M-V single point of a molecule in the DFT code, with a search for lower electronic states (37 atoms): 27 s on one H200.", "rev-vdW-DF2 single point of a molecule in the DFT code, with a search for lower electronic states (10 atoms): 14 s on 8 vCPUs (AMD EPYC).", "optB88-vdW single point of a molecule in the DFT code, with a search for lower electronic states (10 atoms): 15 s on 8 vCPUs (AMD EPYC).", "HSE06-D3(BJ) single point of a molecule in the DFT code, with a search for lower electronic states (10 atoms): 18 s on 8 vCPUs (AMD EPYC).", "ωB97M-V single point of a molecule in the DFT code, with a search for lower electronic states (10 atoms): 42 s on 8 vCPUs (AMD EPYC).", "HSE06-D3(BJ) single point of a molecule in the DFT code, with a search for lower electronic states, 2 runs (35 atoms): 55 to 102 s each on 16 vCPUs (AMD EPYC, Intel Xeon).", "ωB97M-V single point of a molecule in the DFT code, with a search for lower electronic states, 2 runs (35 atoms): 570 to 624 s each on 16 vCPUs (Intel Xeon).", "rev-vdW-DF2 single points on 7 structures in the DFT code, with a search for lower electronic states, 2 runs (158 to 162 atoms): 275 to 386 s each on 16 vCPUs (AMD EPYC).", "optB88-vdW single points on 7 structures in the DFT code, with a search for lower electronic states, 2 runs (158 to 162 atoms): 644 to 822 s each on 16 vCPUs (Intel Xeon).", "HSE06-D3(BJ) single points on 7 structures in the DFT code, with a search for lower electronic states, 2 runs (158 to 162 atoms): 3,433 to 4,500 s each on 16 vCPUs (Intel Xeon).", "ωB97M-V single points on 7 structures in the DFT code, with a search for lower electronic states, 2 runs (158 to 162 atoms): 8,964 to 9,066 s each on 16 vCPUs (AMD EPYC, Intel Xeon).", "r²SCAN+rVV10 force constants by finite differences in the DFT code, 5 runs (37 to 162 atoms): 308 to 2,354 s each on 16 vCPUs (AMD EPYC, Intel Xeon).", "HSE06-D3(BJ) single point, with a search for lower electronic states (121 atoms): 15 s on one H100.", "ωB97M-V single point, with a search for lower electronic states (121 atoms): 34 s on one H200.", "HSE06-D3(BJ) single point, with a search for lower electronic states (127 atoms): 225 s on 16 vCPUs (Intel Xeon).", "ωB97M-V single point, with a search for lower electronic states (127 atoms): 491 s on 16 vCPUs (AMD EPYC)."]}